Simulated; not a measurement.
{"fragment": "CH2CH2CO", "formula": "C3H4O", "face": "Ir(100)", "about": "Part of a network of reactions for the thermal atomic layer deposition of Ir on itself. The slab was cut from the crystal at rev-vdW-DF2's lattice (a = 3.859 Å), and is 7.7 Å thick, with its lowest 60% of atoms held. In rev-vdW-DF2 its surface energy is 22% above that of the lowest face that was tried, (111). In rev-vdW-DF2's tests of this slab with Cl, CO and an adatom, a finer k-mesh than the energies' moved an energy of adsorption by up to 0.009 eV (0.5%), a wider cell (where the site was the same) by 0.02 eV (0.9%), and more held layers by 0.06 eV (3.3%), where the percentages are of those energies' mean size. This face is as it was cut. A real clean Ir(100) takes on a denser, nearly hexagonal top layer, which many adsorbates undo, and which wasn't calculated.", "method": "Plane-wave PAW DFT. rev-vdW-DF2 made the structures and vibrations, from starts that learned potentials proposed, and r²SCAN+rVV10, optB88-vdW and RPBE are single points on those structures. optB88-vdW is close kin to rev-vdW-DF2, so their agreement shows little, and RPBE has no dispersion, so it binds large fragments too weakly. A star marks what is adsorbed. Each fragment is alone in its cell on a clean face, where a film that grows is crowded and rough. Energies are electronic, with no zero-point energy unless they say so. The slab is Ir80, with its lowest 48 atoms held, in a cell of 1.19 nm² by 25 Å, with a dipole correction. Its k-mesh is 2×2 shifted for structures and 3×3 shifted for energies, which are extrapolated from a Gaussian smearing of 0.2 eV. Each energy had a search for lower electronic states. rev-vdW-DF2's also tested for a magnet, and the other methods have spin only where it found one. Free molecules and solids were relaxed in rev-vdW-DF2 too, in cells and meshes of their own, and each method has one cutoff for them and the slab. Atoms count as bonded within 1.22 times the sum of their covalent radii plus 0.1 Å, and hollows of different stacking aren't told apart. Wavenumbers are with the slab held still, so by the reduced mass the stretch of a bond to one of its atoms is too low, by up to about half where that atom is much the lighter.", "search": "The learned potential PET-MAD relaxed 112 starts, which were made by docking it at random sites. It then tried 64 changes to the lowest. Another learned potential relaxed 144 more starts. DFT relaxed 5 of the proposed structures.", "known_errors": ["Against 9 binding energies of H, O and small molecules on Ru, Rh and Ir, derived from measurements, the mean absolute error was 0.33 eV (29% of the mean size) in rev-vdW-DF2, 0.49 (43%) in r²SCAN+rVV10, 0.33 (29%) in optB88-vdW and 0.29 (25%) in RPBE. In rev-vdW-DF2, all of them were too strong. RPBE's error is mostly that of NH₃ and two alkanes, which it binds too weakly or not at all. In rev-vdW-DF2, 7 differences between them of over 0.2 eV (0.61 on average) were 25% off, and 100% had the right sign. So rev-vdW-DF2 missed our pass mark (0.2 eV and 25%, with differences under 50% off and 85% right in sign). Trends between faces are barely tested. No measured case had a halogen, a precursor or a large ligand, or was on Mo or a compound.", "A random 75 early fragments were searched again, about three times as hard and from another seed. In rev-vdW-DF2 that found a state over 0.1 eV lower (3% of a mean formation energy) in 6 of them, by at most 0.8 eV. The larger ones among them had had about 50 to 65 starts on PET-MAD, where later ones have 112."], "first_starts_that_became_something_else_on_PET-MAD": {"cyclo[C(O)CH2CH2]*": 1, "CH2CHCO* + H*": 1}, "formation_energy_eV": {"reaction": "3 CH4(g) + H2O(g) → CH2CH2CO* + 5 H2(g)", "rev-vdW-DF2": 2.08, "r²SCAN+rVV10": 2.24, "optB88-vdW": 2.04, "RPBE": 3.46, "range": "1.42 eV, 58% of their mean size (0.20 eV without RPBE)", "signs": "agree"}, "in_rev-vdW-DF2": {"bonded": "C to 1 Ir (×2); O to 1 Ir", "bonds_to_the_slab_Å": {"C1–Ir(s)": [2.13], "C7–Ir(s)": [1.98], "O8–Ir(s)": [2.15]}, "own_bonds_Å": {"C1–H2": 1.1, "C1–H3": 1.1, "C1–C4": 1.55, "C4–H5": 1.1, "C4–H6": 1.1, "C4–C7": 1.5, "C7–O8": 1.26}, "bader_charge_e": -0.31, "bader_charges_e": {"C1": -0.12, "H2": 0.03, "H3": 0.03, "C4": 0.04, "H5": 0.04, "H6": 0.04, "C7": 0.67, "O8": -1.04}, "work_function_eV": {"clean": 5.81, "with_it": 5.31}, "d_band_centre_of_the_bonded_atoms_when_clean_eV": -2.02, "largest_move_of_a_slab_atom_Å": 0.11, "wavenumbers_cm-1": "108 124 183 211 313 370 452 572 602 658 863 918 973 1061 1113 1168 1236 1376 1406 1413 2926 2952 3002 3020", "poses_and_their_eV_above_it_on_the_structures_mesh": [["C to 1 Ir (×2); O to 1 Ir", 0.0], ["C to 1 Ir (×2)", 0.18], ["C to 1 Ir; C to 2 Ir; O to 2 Ir", 0.26]], "structure_Å": "C1 0.00 0.00 2.22; H2 -0.46 0.96 2.50; H3 -0.62 -0.83 2.58; C4 1.43 -0.09 2.80; H5 1.77 -1.14 2.80; H6 1.48 0.33 3.81; C7 2.27 0.71 1.84; O8 2.47 1.94 2.06; Ir(s) -0.04 -0.05 0.09; Ir(s) 2.72 -0.04 0.07; Ir(s) 2.73 2.75 0.08"}, "run_times": ["a search for a fragment's poses with the learned potential PET-MAD (88 atoms): 661 s on 16 vCPUs (AMD EPYC).", "relaxations with a learned potential, and not DFT (88 atoms): 16 s on one shared H100.", "rev-vdW-DF2 relaxation of a slab, 6 runs (80 to 88 atoms): 58 to 274 s each on 16 vCPUs (AMD EPYC, Intel Xeon).", "rev-vdW-DF2 single point on a slab, with a search for lower electronic states, 3 runs (80 to 88 atoms): 29 to 868 s each on 16 vCPUs (AMD EPYC, Intel Xeon).", "r²SCAN+rVV10 single point on a slab, with a search for lower electronic states, 2 runs (80 to 88 atoms): 193 to 565 s each on 16 vCPUs (AMD EPYC, Intel Xeon).", "optB88-vdW single point on a slab, with a search for lower electronic states, 2 runs (80 to 88 atoms): 49 to 62 s each on 16 vCPUs (AMD EPYC).", "RPBE single point on a slab, with a search for lower electronic states, 2 runs (80 to 88 atoms): 56 to 65 s each on 16 vCPUs (AMD EPYC).", "rev-vdW-DF2 force constants of an adsorbate by finite differences in the DFT code, 2 runs (88 atoms): 599 to 715 s each on 16 vCPUs (AMD EPYC)."]}